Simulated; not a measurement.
{"formula": "Ba3PtO4", "space_group": "I4/mmm", "property": "large polarons", "method": {"name": "r²SCAN, by Fröhlich's model and Feynman's solution of it, from the band masses, the Born charges and the vibrations at Γ", "program": "dft", "known_error": "In our tests on six simple semiconductors and halides, the electrons' coupling lay within 20% of the value that follows from measurements in five (listed by Devreese, arXiv:cond-mat/0004497) and was half of it in CuCl (whose measured phonon we took from memory), and holes, edges of d or f bands and compounds of Pb, Bi or Po weren't tested."}, "notes": ["Spin–orbit coupling is left out. Where an edge is made of the levels of Pt, other than s levels, it can change that carrier's mass severalfold, and the other values change with the mass.", "Masses are in electron masses, at the polar phonons' energy from each band edge, and α is the Fröhlich coupling. The model leaves out short-range forces, which can trap a carrier whatever its α.", "Here k is in the reciprocal vectors of the cell that is given.", "The remaining notes are on the crystal's structure and ground state.", "In our tests on compounds of Rh, Ir, Pd, Pt or Au with oxygen or a halogen, the gap in r²SCAN was typically 30 to 50% narrower than HSE06's, which may itself be too wide.", "With spin–orbit coupling a gap in r²SCAN is usually too narrow, so it needn't be nearer the real one than the gap without."], "caution": "Some of these results are doubtful; see the notes after them.", "structure": {"cell": {"a": 6.399, "c": 7.113}, "sites": [["Ba", "2a", 0, 0, 0], ["Ba", "4d", 0, 0.5, 0.25], ["Pt", "2b", 0, 0, 0.5], ["O", "8h", 0.2742, 0.2742, 0]], "relaxed_in": "r²SCAN", "starting_structure": "a calculated one from the Alexandria database"}, "values": {"electron_frohlich_coupling": null, "electron_polaron_binding_meV": null, "electron_polaron_mass_m_e": null, "hole_frohlich_coupling": null, "hole_polaron_binding_meV": null, "hole_polaron_mass_m_e": null, "mean_longitudinal_polar_phonon_meV": null}, "ground_state": {"method": "r²SCAN", "program": "dft", "energy_above_hull_meV_per_atom": 44, "magnetic_order": "none"}, "notes_on_the_results": {"notes": ["A polar vibration is so soft that the coupling depends on small errors in the forces. The lowest polar one lies at 23 cm⁻¹, and its kinetic energy is 56% Ba and 38% Pt. Adding (2.5 meV)² to the square of each vibration's energy changes the coupling by more than our limit of 8%.", "ε∞ is 5.02 and ε₀ is too large to be sure of, and 1/ε∞ − 1/ε₀, as a mean over directions, is 0.175. The longitudinal polar modes that screen most lie between 6 and 75 meV. One mean stands for them only roughly. Of all this, only ε∞ counts as a value.", "Electrons, at the zone-boundary point k = (0.5, 0, 0.5): the conductivity mass is 0.52, and α uses ⟨√m⟩² = 0.61. Summed over the polar modes, α is 3.27, and with a mean phonon of 28 meV the length √(ħ/2mω) is 15.0 Å. The polaron is bound by 94.7 meV, and its mass is 1.4. With the band's anisotropy, the coupling is taken to add to the polaron's mass as α = 4.08 would in a round band. By direction and band, the masses run from about 0.29 to 2.0 or more, so one mass stands for them only roughly. None of these numbers for the electrons counts as a value, since they rest on that soft vibration, and since in r²SCAN another valley at a point near k = (0, 0, 0.43), or a flat stretch of the band, lies within 0.05 eV of their edge, and the model leaves that out.", "Holes, at the zone-boundary point k = (0.5, 0.5, 0): their bands are flat in some direction, so they have no mass, and the model doesn't apply."]}, "run_times": {"this_property": ["r²SCAN DFPT Γ-point phonons, permittivity and Born charges with their ground state (8 atoms, 5×5×5 k-mesh, further k-points of its own for the field's response): 2.2 min on 4 vCPUs (Intel Xeon Platinum 8259CL).", "r²SCAN DFPT Γ-point phonons with their ground state (8 atoms, 384 k-points): 83 s on 4 vCPUs (Intel Xeon 6975P-C).", "r²SCAN single point with band energies, 6 runs (8 atoms, 4×4×4 k-mesh): from 5 s (bands at 42 k-points) to 9 s (bands at 20 k-points) on 4 vCPUs, summing to 45 s.", "Together these used 17 vCPU-minutes."]}}